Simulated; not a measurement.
{"formula": "CaZrO3", "space_group": "R3c", "property": "Seebeck coefficient against doping and temperature", "of": {"carriers": "electrons"}, "method": {"name": "Boltzmann equation at a constant relaxation time, on HSE06's bands with spin–orbit coupling, as our own script fitted them to its levels and r²SCAN's", "program": "The DFT code and BoltzTraP2 26.3.1", "known_error": "In our only tests with gaps over 1 eV in r²SCAN, on three oxides and TiCoSb, whose gaps reach 2.2 eV, it fell short of all 14 measured coefficients, typically by a third."}, "notes": ["BoltzTraP2 interpolated the bands from 177 k-points that symmetry leaves distinct, and misses further points near the edges by about 2 meV.", "Each mass is that of one parabolic band with as many electrons and the same conductivity or Seebeck coefficient.", "The values without an axis are for grains of all orientations side by side.", "While one sign of carrier conducts, the coefficient depends on how the relaxation time changes with energy, and not on its length. The second set of values has scattering in proportion to the density of states, which in doped crystals missed measurements by more, nearly always falling short, and sometimes had the wrong sign.", "Doping only moves the Fermi level in the static crystal's bands, which is crude at 10²¹ per cm³. Phonon drag and polarons are left out, and whether the crystal can be so doped or so heated isn't calculated.", "The remaining notes are on the crystal's structure and ground state.", "The gap in r²SCAN is typically 20 to 30% too narrow, by our tests."], "values": {"net_doping_per_cm3": [1e+18, 1e+19, 1e+20, 1e+21], "seebeck_coefficient_microvolt_per_K": {"300 K": [-637, -440, -248, -98], "600 K": [-747, -549, -353, -177], "900 K": [-807, -609, -411, -223]}, "seebeck_coefficient_with_scattering_by_density_of_states_microvolt_per_K": {"300 K": [-586, -388, -195, -53], "600 K": [-676, -478, -282, -109], "900 K": [-735, -537, -340, -157]}, "seebeck_coefficient_by_axis_microvolt_per_K": {"a": {"300 K": [-646, -448, -256, -111], "600 K": [-765, -567, -371, -193], "900 K": [-822, -624, -426, -235]}, "c": {"300 K": [-632, -434, -241, -86], "600 K": [-731, -533, -337, -161], "900 K": [-792, -594, -396, -210]}}, "conductivity_over_relaxation_time_1e18_per_ohm_m_s": {"300 K": [0.014, 0.14, 1.4, 13], "600 K": [0.013, 0.13, 1.3, 13], "900 K": [0.012, 0.12, 1.2, 12]}, "conductivity_over_relaxation_time_by_axis_1e18_per_ohm_m_s": {"a": {"300 K": [0.0084, 0.084, 0.84, 8.8], "600 K": [0.0089, 0.089, 0.89, 9.3], "900 K": [0.0091, 0.091, 0.91, 9.2]}, "c": {"300 K": [0.024, 0.24, 2.4, 21], "600 K": [0.021, 0.21, 2.1, 19], "900 K": [0.018, 0.18, 1.8, 17]}}, "fermi_level_above_the_conduction_band_bottom_eV": {"300 K": [-0.13, -0.07, -0.01, 0.1], "600 K": [-0.32, -0.2, -0.08, 0.08], "900 K": [-0.53, -0.35, -0.17, 0.03]}, "conductivity_mass_in_electron_masses": {"300 K": [2.1, 2.1, 2.1, 2.2], "600 K": [2.2, 2.2, 2.2, 2.2], "900 K": [2.3, 2.3, 2.3, 2.4]}, "seebeck_mass_in_electron_masses": {"300 K": [3.1, 3.1, 3.1, 3.5], "600 K": [3.6, 3.6, 3.6, 3.9], "900 K": [3.8, 3.8, 3.8, 3.9]}, "highest_power_factor_over_relaxation_time_1e10_W_per_m_K2_s": {"300 K": 12, "600 K": 39, "900 K": 59}, "doping_at_that_power_factor_per_cm3": {"300 K": 1e+21, "600 K": 1e+21, "900 K": 1e+21}, "seebeck_coefficient_at_that_power_factor_microvolt_per_K": {"300 K": -98, "600 K": -177, "900 K": -223}, "with_a_coefficient_of_at_least_100_microvolt_per_K": {"highest_power_factor_over_relaxation_time_1e10_W_per_m_K2_s": {"300 K": 12}, "doping_at_that_power_factor_per_cm3": {"300 K": 9e+20}, "seebeck_coefficient_at_that_power_factor_microvolt_per_K": {"300 K": -101}}, "gap_of_these_bands_eV": 6.04}, "structure": {"cell": {"a": 5.653, "c": 14.361}, "sites": [["Ca", "6a", 0, 0, 0], ["Zr", "6a", 0, 0, 0.2253], ["O", "18b", 0.075, 0.3481, 0.2942]], "relaxed_in": "r²SCAN", "starting_structure": "a calculated one from the Open Quantum Materials Database"}, "ground_state": {"method": "r²SCAN", "program": "dft", "energy_above_hull_meV_per_atom": 12, "magnetic_order": "none"}, "notes_on_the_results": {"notes": ["The bands are r²SCAN's, corrected by a fit to HSE06's own levels at 42 k-points. Near the edges the fit misses a point that is left out of it by about 4 meV, on average.", "The bands have a gap of 6.04 eV, against a gap of 4.94 eV in r²SCAN with spin–orbit coupling.", "Within 0.3 eV of their bottom, the conduction bands have minima at a point near k = (0, 0.14, 0.04) (one valley, in one spin–orbit branch), at Γ (one valley, in one spin–orbit branch, 0.04 eV higher), at Γ (one valley, 0.14 eV higher) and at Γ (one valley, 0.18 eV higher). Here k is in the reciprocal axes of the conventional cell. Valleys with a barrier of under 15 meV between them count as one. Where the coupling parts the spins, a valley that is named for a point may lie beside it.", "The highest power factor is sought among the dopings of 10¹⁷ to 10²¹ per cm³ that give the coefficient the carriers' own sign, and leave the Fermi level within 0.5 eV of the gap. At 300, 600 and 900 K it is still rising at one of those limits. At 300 K its coefficient is under 100 μV/K in size, so the carriers' own conduction of heat would leave a poor thermoelectric.", "The remaining notes are on the crystal's structure and ground state.", "The crystal lies 12 meV per atom above another structure of this formula, a measured one (COD 1532747) in space group Pnma."]}, "run_times": {"this_property": ["r²SCAN+SOC single point with band energies, 3 runs (10 atoms, 4×4×4 k-mesh): from 12 s (bands at 44 k-points) to 19 s (bands at 87 k-points) on 16 vCPUs (AMD EPYC), summing to 48 s.", "r²SCAN+SOC single point with band energies (10 atoms, 4×4×4 k-mesh, bands at 10 k-points): 19 s on 4 vCPUs (AMD EPYC).", "Gaussian-process model of a hybrid's correction to the bands, 3 runs: 1 to 2 s each on 4 vCPUs (AMD EPYC), summing to 4 s.", "HSE06+SOC single point with band energies, 2 runs (10 atoms, 50 k-points, light settings): 1.9 min (bands at 14 k-points) and 2.0 min (bands at 18 k-points) on 16 vCPUs (AMD EPYC).", "BoltzTraP2, band interpolation and Boltzmann transport (10 atoms, 26 bands, 177 irreducible k-points): 8 s on 4 vCPUs (AMD EPYC).", "BoltzTraP2, band interpolation and search for valleys (10 atoms, 26 bands, 177 irreducible k-points): 3 s on 4 vCPUs (AMD EPYC).", "Together these used 78 vCPU-minutes."]}}